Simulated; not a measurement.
{"formula": "NpP2BrO8", "space_group": "P-1", "property": "Mössbauer parameters", "of": {"nucleus": "237Np"}, "method": {"name": "r²SCAN", "program": "dft", "known_error": "In our tests its isomer shifts missed 6 measured ones by 6 mm/s on average, of a range of 92."}, "notes": ["The parameters are for atoms at rest. They are calculated with harder PAW data than usual. Velocities are for the γ ray of 59.54 keV. The coupling is eQVzz, for the ground level's tabulated quadrupole moment Q of +3886 mb (Stone, IAEA, INDC(NDS)-0833, 2021).", "The isomer shift is against NpAl₂, from the density at the nucleus by a straight line that is fitted to the measured shifts of 6 sites. So few sites, of which only one is in a metal, make the known error itself unsure. The one of Np(VI) was missed by 16 mm/s when it was left out of the fit. We haven't compared this nucleus's calculated couplings with measured ones.", "Spin–orbit coupling is left out, which can move the gradients at and beside Np. In our tests it moved some heavy elements' by next to nothing, and Bi's in Bi₂Se₃ by over half.", "The gradients are those of the magnetic state, whose order, uneven filling of the orbitals or slight distortion can give a site a gradient or an asymmetry that the structure's symmetry forbids.", "The remaining notes are on the crystal's structure and ground state.", "A partly filled 5f shell has several states in r²SCAN, and a calculation can end in one that is up to 0.1 eV per atom above the lowest, with another gap and another ranking of the magnetic orders. An order of the 5f electrons can distort a crystal far more here than it really does: in our tests it strained a cubic one by 3.5%.", "The ground state's moments on neptunium are the spins alone, without the orbital moments that spin–orbit coupling brings. The real moments on neptunium, and their order, may be quite different, or they may vanish.", "r²SCAN puts the filled 5f levels of neptunium too high and the empty ones too low, so the real gap may be much wider than r²SCAN's, as it was by 1.5 to 2 eV in our tests of three dioxides.", "r²SCAN can choose the wrong magnetic order, or give one to a crystal that really has none."], "caution": "The crystal's structure or ground state is in some doubt; see the notes after the results.", "values": {"sites": {"Np": {"isomer_shift_mm_per_s": -36, "quadrupole_coupling_mm_per_s": null}}}, "structure": {"cell": {"a": 5.457, "b": 5.48, "c": 7.652, "alpha": 82.47, "beta": 89.19, "gamma": 61.42}, "sites": [["Np", "1a", 0, 0, 0], ["P", "2i", 0.3233, 0.3988, 0.7767], ["Br", "1f", 0.5, 0, 0.5], ["O", "2i", 0.1567, 0.7041, 0.8118], ["O", "2i", 0.2144, 0.2206, 0.8914], ["O", "2i", 0.2984, 0.3904, 0.5809], ["O", "2i", 0.3658, 0.7176, 0.1587]], "relaxed_in": "r²SCAN", "starting_structure": "a calculated one from the Alexandria database"}, "ground_state": {"method": "r²SCAN", "program": "dft", "energy_above_hull_meV_per_atom": 67, "magnetic_order": "ferromagnetic", "kind_of_order_is_decided_in_this_method": false}, "notes_on_the_results": {"notes": ["At Np the calculation gives a quadrupole coupling eQVzz of +37.76 mm/s, from Vzz = +19.3 at 49° to its shortest bond (to O) and η = 0.15, with Vzz in 10²¹ V/m².", "No quadrupole coupling is given as a value, since the f shell may be partly filled, and this calculation can't be relied on for which of its orbitals are filled.", "No hyperfine field is given, since at Np it usually comes mostly from the 5f electrons' orbital moment, which needs spin–orbit coupling.", "The remaining notes are on the crystal's structure and ground state.", "The crystal's relaxation began in space group C2/m with 12 atoms in the primitive cell, and didn't keep that symmetry.", "The magnetic order is undecided, since an order that lay near or below parallel spins in rougher runs has no final run on this structure."]}, "run_times": {"this_property": ["r²SCAN single point with electric field gradients (24 atoms, 120 k-points, spin-polarised, 800 eV cutoff): 5.5 min on 16 vCPUs (Intel Xeon)."]}}